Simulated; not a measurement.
{"fragment": "CH3N(CH2)CH2CN(CH3)CH3", "formula": "C6H13N2", "face": "Ni(111)", "about": "Part of a network of reactions for the thermal atomic layer deposition of Ni on itself. The slab was cut from the crystal at rev-vdW-DF2's lattice (a = 3.497 Å), and is 6.1 Å thick, with its lowest 50% of atoms held. It's a magnet in rev-vdW-DF2, with up to 0.7 μB on an atom, and the learned potentials that proposed its structures take no spin. In rev-vdW-DF2's tests of this slab with Cl, CO and an adatom, a finer k-mesh than the energies' moved an energy of adsorption by up to 0.01 eV (0.8%), a wider cell (where the site was the same) by 0.007 eV (0.4%), and more held layers by 0.01 eV (0.6%), where the percentages are of those energies' mean size. r²SCAN+rVV10 makes the clean slab a stronger magnet than rev-vdW-DF2 does (0.81 μB an atom against 0.65), and can stand apart on it: counted from CH₄ and H₂, it puts a C atom 0.48 eV higher, against at most 0.13 on the pure metals without spin.", "method": "Plane-wave PAW DFT. rev-vdW-DF2 made the structures and vibrations, from starts that learned potentials proposed, and r²SCAN+rVV10, optB88-vdW and RPBE are single points on those structures. optB88-vdW is close kin to rev-vdW-DF2, so their agreement shows little, and RPBE has no dispersion, so it binds large fragments too weakly. A star marks what is adsorbed. Each fragment is alone in its cell on a clean face, where a film that grows is crowded and rough. Energies are electronic, with no zero-point energy unless they say so. The slab is Ni64, with its lowest 32 atoms held, in a cell of 0.85 nm² by 22.5 Å, with a dipole correction. Its k-mesh is 2×2 shifted for structures and 3×3 shifted for energies, which are extrapolated from a Gaussian smearing of 0.2 eV. Each energy had a search for lower electronic states. rev-vdW-DF2's also tested for a magnet, and the other methods have spin only where it found one. Free molecules and solids were relaxed in rev-vdW-DF2 too, in cells and meshes of their own, and each method has one cutoff for them and the slab. Atoms count as bonded within 1.22 times the sum of their covalent radii plus 0.1 Å, and hollows of different stacking aren't told apart. Wavenumbers are with the slab held still, so by the reduced mass the stretch of a bond to one of its atoms is too low, by up to about half where that atom is much the lighter.", "search": "The learned potential PET-MAD relaxed 112 starts, which were made by docking it at random sites. It then tried 96 changes to the lowest. Another learned potential relaxed 144 more starts. DFT relaxed 2 of the proposed structures.", "known_errors": ["Against 9 binding energies of H, O and small molecules on Ru, Rh and Ir, derived from measurements, the mean absolute error was 0.33 eV (29% of the mean size) in rev-vdW-DF2, 0.49 (43%) in r²SCAN+rVV10, 0.33 (29%) in optB88-vdW and 0.29 (25%) in RPBE. In rev-vdW-DF2, all of them were too strong. RPBE's error is mostly that of NH₃ and two alkanes, which it binds too weakly or not at all. In rev-vdW-DF2, 7 differences between them of over 0.2 eV (0.61 on average) were 25% off, and 100% had the right sign. So rev-vdW-DF2 missed our pass mark (0.2 eV and 25%, with differences under 50% off and 85% right in sign). Trends between faces are barely tested. No measured case had a halogen, a precursor or a large ligand, or was on Mo or a compound.", "A random 75 early fragments were searched again, about three times as hard and from another seed. In rev-vdW-DF2 that found a state over 0.1 eV lower (3% of a mean formation energy) in 6 of them, by at most 0.8 eV. The larger ones among them had had about 50 to 65 starts on PET-MAD, where later ones have 112."], "first_starts_that_became_something_else_on_PET-MAD": {"CH3N(CH)CH2CN(CH3)CH3* + H*": 1, "CH3N(CH2)CHCN(CH3)CH3* + H*": 1}, "formation_energy_eV": {"reaction": "6 CH4(g) + 2 NH3(g) → CH3N(CH2)CH2CN(CH3)CH3* + 8.5 H2(g)", "rev-vdW-DF2": 5.19, "r²SCAN+rVV10": 5.82, "optB88-vdW": 5.12, "RPBE": 8.71, "range": "3.59 eV, 58% of their mean size (0.70 eV without RPBE)", "signs": "agree"}, "in_rev-vdW-DF2": {"bonded": "C to 1 Ni; N to 1 Ni (×2); C to 2 Ni", "bonds_to_the_slab_Å": {"C1–Ni(s)": [1.94], "N4–Ni(s)": [2.02], "C12–Ni(s)": [1.9, 1.92], "N13–Ni(s)": [2.02]}, "own_bonds_Å": {"C1–N4": 1.48, "N4–C5": 1.48, "N4–C9": 1.48, "C9–C12": 1.52, "C12–N13": 1.48, "N13–C14": 1.48, "N13–C18": 1.48}, "bader_charge_e": -0.4, "bader_charges_e": {"C1": 0.12, "N4": -0.93, "C5": 0.3, "C9": 0.31, "C12": -0.02, "N13": -0.93, "C14": 0.28, "C18": 0.28}, "work_function_eV": {"clean": 5.33, "with_it": 3.48}, "d_band_centre_of_the_bonded_atoms_when_clean_eV": -1.46, "moment_of_the_cell_μB": {"clean": 41.45, "with_it": 39.45}, "largest_move_of_a_slab_atom_Å": 0.15, "wavenumbers_cm-1": "98 103 109 141 177 192 211 244 266 283 285 292 327 371 432 462 491 543 556 571 583 790 821 907 942 959 986 1005 1038 1048 1068 1110 1119 1129 1139 1200 1222 1242 1303 1365 1381 1390 1391 1406 1412 1420 1426 1429 1433 1436 2824 2877 2881 2885 2926 2933 2951 2955 2978 2996 3001 3003 3013", "structure_Å": "C1 0.00 0.00 1.99; H2 1.00 -0.16 2.42; H3 -0.50 0.84 2.50; N4 -0.79 -1.25 2.10; C5 -0.13 -2.26 2.95; H6 -0.08 -1.91 4.00; H7 -0.68 -3.21 2.88; H8 0.89 -2.43 2.57; C9 -2.16 -0.99 2.59; H10 -2.10 -0.34 3.50; H11 -2.59 -1.96 2.91; C12 -3.04 -0.37 1.52; N13 -4.25 0.30 2.06; C14 -3.98 1.54 2.83; H15 -3.58 1.30 3.84; H16 -3.25 2.16 2.29; H17 -4.92 2.10 2.94; C18 -5.14 -0.57 2.86; H19 -4.69 -0.77 3.85; H20 -6.10 -0.07 2.99; H21 -5.29 -1.52 2.32; Ni(s) 0.27 0.52 0.14; Ni(s) -0.90 -1.64 0.13; Ni(s) -3.42 -1.58 0.08; Ni(s) -2.21 0.55 0.07; Ni(s) -4.72 0.57 0.12"}, "run_times": ["a search for a fragment's poses with the learned potential PET-MAD (85 atoms): 482 s on 16 vCPUs (AMD EPYC).", "relaxations with a learned potential, and not DFT (85 atoms): 23 s on one shared H100.", "rev-vdW-DF2 relaxation of a slab, 3 runs (64 to 85 atoms): 78 to 344 s each on 16 vCPUs (AMD EPYC, Intel Xeon).", "rev-vdW-DF2 single point on a slab, with a search for lower electronic states, 3 runs (64 to 85 atoms): 133 to 168 s each on 16 vCPUs (AMD EPYC, Intel Xeon).", "r²SCAN+rVV10 single point on a slab, with a search for lower electronic states, 2 runs (64 to 85 atoms): 550 to 653 s each on 16 vCPUs (AMD EPYC, Intel Xeon).", "optB88-vdW single point on a slab, with a search for lower electronic states, 2 runs (64 to 85 atoms): 158 s each on 16 vCPUs (AMD EPYC).", "RPBE single point on a slab, with a search for lower electronic states, 2 runs (64 to 85 atoms): 316 to 395 s each on 16 vCPUs (Intel Xeon).", "rev-vdW-DF2 force constants of an adsorbate by finite differences in the DFT code, 4 runs (85 atoms): 615 to 1,942 s each on 16 vCPUs (AMD EPYC, Intel Xeon)."]}